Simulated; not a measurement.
{"formula": "Y2Ni2In", "space_group": "P4/mbm", "property": "orbital make-up of the electronic states", "method": {"name": "r²SCAN, with Löwdin's projections of the states", "program": "our DFT code", "known_error": "In our tests on 61 crystals, our DFT code and VASP agreed within 0.05 eV on a centre and 1 point on a share nine times in ten, but another choice of orbitals often changes a share by 10 to 60% of itself, and typically moves a centre by 0.1 eV, or by 0.3 for an early metal's d and 0.7 for a metal's p."}, "notes": ["Our DFT code projects the states on free atoms' orbitals, made orthogonal by Löwdin's method, and our own script averages over energy, so counts and shares are approximate.", "A shell's centre is the mean energy of the middle 80% of its filled states, over all its element's atoms, and its marks are the means around their 10% and 90% points. Its count includes its share of the bonds, so a formally empty shell has one too.", "Energies are from the Fermi level, and states are counted down to −12 eV, or −17 for Y 4d, In 5s and In 5p. A shell may have gaps between its marks, so its centre is a mean and needn't be a level. Weight in a distant band can pull a mark far out, and the centre too.", "Densities of states are of both spins, and are converged to about 5%, except beside narrow peaks and in dips. Those at the Fermi level are averaged over about 0.1 eV, so beside a steep edge they take in its tail.", "The rest of the states lies in shells that aren't named, such as most elements' outer s, or in no orbital, as between the atoms. Most metals' empty p shells aren't projected on, so their neighbours' counts and shares take in part of that weight.", "The d shell of Y is wide enough to take in part of the neighbours' states, so its weight in the filled states and at the Fermi level can be too high.", "These states are calculated without spin–orbit coupling, which would split In 5p.", "The remaining notes are on the crystal's structure and ground state.", "A real form can lie above another if it is made at high pressure or temperature. DFT can also misrank two forms, as r²SCAN puts rutile above anatase, and hcp Co above bcc."], "structure": {"cell": {"a": 7.374, "c": 3.656}, "sites": [["Y", "4g", 0.1776, 0.6776, 0], ["Ni", "4h", 0.3833, 0.8833, 0.5], ["In", "2b", 0, 0, 0.5]], "relaxed_in": "r²SCAN", "starting_structure": "a calculated one from the Materials Project"}, "values": {"filled_shells": {"Y 4d": {"electrons_per_atom": 2.2, "centre_eV": -2.16, "lower_mark_eV": -4.6, "upper_mark_eV": -0.4}, "Ni 3d": {"electrons_per_atom": 8.9, "centre_eV": -1.72, "lower_mark_eV": -2.5, "upper_mark_eV": -0.9}, "In 5s": {"electrons_per_atom": 1.2, "centre_eV": -5.94, "lower_mark_eV": -7.2, "upper_mark_eV": -2.8}, "In 5p": {"electrons_per_atom": 2.4, "centre_eV": -2.28, "lower_mark_eV": -4.6, "upper_mark_eV": -0.4}}, "states_at_the_fermi_level_per_eV_per_atom": 0.63, "mean_states_per_eV_per_atom_in_ranges_from_the_fermi_level": {"−1.5 to 0 eV": 1.26, "−0.3 to 0 eV": 0.73, "0 to 0.3 eV": 0.66, "0 to 1.5 eV": 0.58}, "shares_at_the_fermi_level_percent": {"Y 4d": 36, "Ni 3d": 29, "In 5p": 21, "In 5s": 1, "the rest": 13}, "states_at_the_fermi_level_per_eV_per_atom_of_its_element": {"Y 4d": 0.56, "Ni 3d": 0.45, "In 5s": 0.033, "In 5p": 0.66}}, "ground_state": {"method": "r²SCAN", "program": "our DFT code", "energy_above_hull_meV_per_atom": 34, "magnetic_order": "none"}, "notes_on_the_results": {"notes": ["Within 1.5 eV of the Fermi level the density of states, per eV and atom and averaged over about 0.1 eV, is highest (2.77) at −1.25 eV. It stays above half of that from −2.68 to −0.98 eV, which reaches beyond those 1.5 eV. Within 1.5 eV of the Fermi level it is lowest (0.40) at +1.40 eV.", "The remaining notes are on the crystal's structure and ground state.", "The crystal lies 34 meV per atom above another structure of this formula, one from the Materials Project in space group Cmmm."]}, "run_times": {"this_property": ["Our DFT code, r²SCAN single point with density of states (10 atoms, 250 k-points, 1,458-point k-mesh for the density of states): 16 s on 16 vCPUs (AMD EPYC)."]}}